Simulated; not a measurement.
{"formula": "Ba2ZnIn", "space_group": "Fm-3m", "property": "relaxed structure and formation energy", "method": {"name": "r²SCAN", "program": "dft", "known_error": "On alloys and other crystals with few anions or none in our tests, it missed measured formation enthalpies by 0.05 eV per atom and volumes by 1.5% on average. Its competing phases and elements may have used any of our builds. Put on one zero, their energies agreed within 0.13 meV per atom in nine of ten, but about one magnetic run in fifty ended in another state."}, "notes": ["A learned potential took the relaxation's first steps, and DFT finished it. No distortion of lower symmetry was looked for, except any that an order of spins or orbitals brings, so the crystal may be unstable against one.", "The hull is built from a list of measured and predicted phases of these elements, in the same method. Most of those were relaxed by a learned potential and then loosely by DFT, which in a few left the potential's cell as it was.", "The states at the Fermi level are averaged over about 0.1 eV.", "The formation energy is relative to bcc Ba, hcp Zn and tetragonal In.", "Our list of phases has no other structure of this formula, so none was compared.", "The relaxed crystal is itself among the listed phases, one from the Materials Project."], "values": {"formation_energy_eV_per_atom": -0.344, "energy_above_hull_meV_per_atom": 55, "cohesive_energy_eV_per_atom": 2.33, "band_gap_eV": 0.0, "states_at_fermi_level_per_eV_per_atom": 0.81, "unenhanced_sommerfeld_coefficient_mJ_per_K2_per_mol_of_atoms": 1.92, "density_g_per_cm3": 5.15, "volume_Å3_per_atom": 36.68, "magnetic_order": "none", "dimensions_of_bonding": 3, "is_polar": false, "nearest_neighbours_Å": {"Ba–In": 3.63, "Ba–Zn": 3.63}, "neighbours": {"Ba": "4 In at 3.63 Å, 4 Zn at 3.63 Å and 6 Ba at 4.19 Å", "Zn": "8 Ba at 3.63 Å [cube]", "In": "8 Ba at 3.63 Å [cube]"}, "lowest_mixture_of_other_formulas": [{"formula": "Ba28In11", "space_group": "Imm2", "share_of_atoms": 0.459, "formation_energy_eV_per_atom": -0.395, "structure_is_by_analogy": true}, {"formula": "BaZn5", "space_group": "Cmcm", "share_of_atoms": 0.3, "formation_energy_eV_per_atom": -0.26, "structure_is_from": "the Materials Project"}, {"formula": "BaIn", "space_group": "Cmcm", "share_of_atoms": 0.241, "formation_energy_eV_per_atom": -0.579, "structure_is_from": "the Materials Project"}], "energy_above_that_mixture_meV_per_atom": 55}, "structure": {"cell": {"a": 8.372}, "sites": [["Ba", "8c", 0.25, 0.25, 0.25], ["Zn", "4a", 0, 0, 0], ["In", "4b", 0.5, 0.5, 0.5]], "relaxed_in": "r²SCAN", "before_relaxation": {"source": "a calculated one from the Alexandria database", "space_group": "Fm-3m", "cell": {"a": 8.407}, "sites": [["Ba", "8c", 0.25, 0.25, 0.25], ["Zn", "4a", 0, 0, 0], ["In", "4b", 0.5, 0.5, 0.5]]}}, "notes_on_the_results": {"notes": ["No lower state came from starting with parallel or opposed spins. The first, coarse run had moments, which died in the relaxation."]}, "run_times": {"relaxation_and_ground_state": ["The learned potential PET-MAD, first guess at the structure, which DFT may not use (4 atoms): 9 s on 4 vCPUs (AMD EPYC).", "r²SCAN single point, 6 runs: from 3 s (4 atoms, 6×6×6 k-mesh, light settings) to 12 s (8 atoms, 108 k-points, spin-polarised, light settings) on 4 vCPUs (Intel Xeon), summing to 42 s.", "r²SCAN relaxation, 3 runs (4 atoms, 4 steps): from 11 s (11×11×11 k-mesh) to 14 s (7×7×7 k-mesh, spin-polarised) on 4 vCPUs (Intel Xeon), summing to 38 s.", "r²SCAN single point with band energies (4 atoms, 7×7×7 k-mesh, bands at 68 k-points): 10 s on 4 vCPUs (Intel Xeon).", "Together these used 6.6 vCPU-minutes."]}}